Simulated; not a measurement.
{"formula": "AgOF", "space_group": "P-1", "property": "surface energy and band edges", "of": {"face": "(1 1 -1)", "termination": "AgOF, with AgOF at 0.24 Å beneath it as cut"}, "method": {"name": "r²SCAN on a slab, with HSE06 for the band edges that are marked so", "program": "dft", "known_error": "Magnets with a gap are untested, and on ten faces of other crystals ionisation energies were on average 0.8 eV too low in r²SCAN and 0.4 eV off in HSE06, and up to 1.7 and 1.1 too low."}, "notes": ["The slab was started in the crystal's magnetic order, and no other was tried at the face.", "The moments are sizes, for each element's outermost atoms, however deep those lie. Each is within a sphere whose radius is about 0.4 of its atom's shortest bond, so a change in that bond at the face changes the value by that alone.", "The cut breaks 10.7 Ag–F (2.44 to 2.48 Å) bonds per nm², for the two new faces together.", "The slab's atoms weren't shaken in DFT, so any distortion that orders the orbitals at the face may have been missed. In our tests with a U on six faces whose ions have a choice of orbitals, shaking lowered two surface energies, by 12 and 23%.", "The slab is bare and stoichiometric. A learned potential (PET-OMat) chose its cut and starting positions, from which r²SCAN relaxed it, with its middle held. A reconstruction may have been missed.", "The remaining notes are on the crystal's structure and ground state.", "Where the moments lie on non-metals, the gap in r²SCAN can be far narrower than a hybrid functional's.", "r²SCAN can choose the wrong magnetic order, or give one to a crystal that really has none."], "caution": "The crystal's structure or ground state is in some doubt; see the notes after the results.", "values": {"surface_energy_J_per_m2": 0.24, "ionisation_energy_eV": 5.56, "electron_affinity_eV": 4.82, "ionisation_energy_hse06_eV": 6.21, "electron_affinity_hse06_eV": 4.43, "gap_at_face_eV": 0.74, "tensile_surface_stress_averaged_over_directions_N_per_m": 0.8, "outer_atoms_move_out_from_slab_middle_A": {"Ag": -0.07, "F": -0.01, "O": 0.29}, "moment_within_spheres_of_topmost_atoms_μB": {"O": 0.51}, "their_moment_within_spheres_in_the_crystal_μB": {"O": 0.51}}, "structure": {"cell": {"a": 3.231, "b": 3.597, "c": 7.81, "alpha": 96.24, "beta": 95.24, "gamma": 88.15}, "sites": [["Ag", "2i", 0.1942, 0.21, 0.3349], ["O", "2i", -0.0603, 0.1385, 0.0457], ["F", "2i", 0.3087, 0.2876, 0.6453]], "relaxed_in": "r²SCAN", "starting_structure": "a calculated one from the Alexandria database", "slab": {"atoms": 96, "thickness_A": 19.2, "surface_cell": {"a": 8.18, "b": 9.51, "gamma": 73.8}}}, "ground_state": {"method": "r²SCAN", "program": "dft", "energy_above_hull_meV_per_atom": 48, "magnetic_order": "antiferromagnetic"}, "notes_on_the_results": {"notes": ["The remaining notes are on the crystal's structure and ground state.", "The crystal's relaxation moved far from the starting structure."]}, "run_times": {"this_property": ["The learned potential PET-OMat, first guess at the structure, which DFT may not use (12 atoms): 9 s on 4 vCPUs (Intel Xeon).", "The learned potential PET-OMat, screening and relaxations of candidate slabs, 3 runs (at most 96 atoms): from 61 s (1 face) to 6.8 min (15 faces) on 16 vCPUs, summing to 9.1 min.", "r²SCAN relaxation in a fixed cell (24 atoms, 28 k-points, spin-polarised, cell with vacuum, 10 steps): 1.8 min on 16 vCPUs (AMD EPYC).", "r²SCAN single point, 3 runs (spin-polarised): from 28 s (12 atoms, 168 k-points) to 2.9 min (24 atoms, 36 k-points, cell with vacuum) on 4 vCPUs, summing to 3.9 min.", "r²SCAN relaxation in a fixed cell, 5 runs (spin-polarised, cell with vacuum): from 69 s (24 atoms, 21 k-points, 12 steps) to 3.0 min (96 atoms, 9 k-points, 5 steps) on 16 vCPUs (AMD EPYC), summing to 9.6 min.", "r²SCAN single point, 9 runs (spin-polarised): from 9 s (12 atoms, 180 k-points) to 2.0 min (96 atoms, 12 k-points, cell with vacuum) on 16 vCPUs (AMD EPYC), summing to 7.4 min.", "r²SCAN single point with band energies, 4 runs (spin-polarised): from 10 s (12 atoms, 108 k-points, bands at 1 k-point) to 3.8 min (96 atoms, 12 k-points, bands at 17 k-points, cell with vacuum) on 16 vCPUs (AMD EPYC), summing to 8.0 min.", "r²SCAN single point with band energies (12 atoms, 48 k-points, bands at 1 k-point, spin-polarised): 13 s on 4 vCPUs (AMD EPYC).", "HSE06 single point with band energies (12 atoms, 48 k-points, bands at 2 k-points, spin-polarised): 26 s on 16 vCPUs (AMD EPYC).", "HSE06 single point, 3 runs (spin-polarised, cell with vacuum): from 67 s (24 atoms, 10 k-points) to 3.2 min (60 atoms, 4 k-points) on 16 vCPUs (AMD EPYC), summing to 6.0 min.", "Together these used 12 vCPU-hours.", "These runs were for 3 cuts of its faces together."]}}